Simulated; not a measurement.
{"material": "amorphous Al₅₁Si₄₉ oxide", "family": "silicate glasses and oxynitrides", "design": {"base": "Al", "second": "Si", "second_percent": 49, "third": null, "third_percent": 0, "fourth": null, "fourth_percent": 0, "nitrogen": 0}, "nominal_atomic_percent": {"Al": 18.58, "O": 63.57, "Si": 17.85}, "method": "The learned potential PET-MAD-S 1.6 cooled 6 melts of about 97 atoms (starting temperature 3500 to 4400 K) at 77 to 96 K/ps, with its pressure corrected to DFT's, to 45% of their starting temperature, and then to 300 K in a few ps. r²SCAN+rVV10 then relaxed each glass's atoms and volume at 0 K. Springs kept the hot anions from pairing. So fast a quench leaves more disorder than a real glass has, and the composition may really crystallise or unmix. VASP then calculated the cells in r²SCAN+rVV10 at one k-point, without spin. A cell counts as relaxed if no force is over 0.15 eV/Å. A learned potential proposes how the ions follow a strain or a field, and directions in which it slides are pinned. That can leave one cell's modulus a fifth too high. The moduli are Voigt's averages, an upper bound. Neighbours are counted within 1.32 times the cation's usual distance to its three nearest anions, and their means are over the cations. The mean bond length averages each kind of bond's median. The formation energy is from the elements' crystals and molecules, whose runs had their own cutoff and k-meshes, with no correction. The electrons' responses are plain r²SCAN's. The spectrum is of independent electrons on a finer mesh, with the empty bands raised by HSE06's shift. Tauc's line is fitted where α is 30,000 to 200,000 per cm, and no gap is given where it ends well below the cells' lowest transitions. The index is at 633 nm, from ε∞ in a finite field, with that spectrum's dispersion.", "check_against_measurements": {"summary": "Against measurements on dense films and bulk glasses of oxides and oxynitrides, this method's mean error, and its root-mean-square error in a change, were: density 1% low and 5% (45 cases); Young's modulus 18% low and 21% (29 cases); index 1% high and 3% (34 cases); dielectric constant κ 3% low and 37% (76 cases); Tauc gap 13% low and 23% (31 cases, and 1 with no value). Over amorphous materials of all sorts, they were 1% high and 2% for 50 bond lengths, and 1% high and 13% for 53 coordination numbers. No formation energy or thermal conductivity was compared.", "properties": {"density": {"bar": "met", "least_change_taken_as_resolved": "12%"}, "Young's modulus": {"bar": "missed, with an error in a change of 21% (23% among films), against a bar of 11% and 64% for predicting no change", "least_change_taken_as_resolved": "26%"}, "refractive index": {"bar": "missed, with an error in a change of 4.1% among films, against a bar of 3.5% and 19% for predicting no change", "least_change_taken_as_resolved": "7%"}, "dielectric constant κ": {"bar": "missed, with an error in a change of 37% (45% among films), against a bar of 15% and 90% for predicting no change", "least_change_taken_as_resolved": "57%"}, "Tauc gap": {"bar": "missed, with an error in a change of 23%, against a bar of 9% and 39% for predicting no change", "least_change_taken_as_resolved": "26%"}, "mean bond length": {"bar": "missed, with an error in a change of 2.7% among films, against a bar of 2% and 22% for predicting no change", "least_change_taken_as_resolved": "4%"}, "mean coordination number": {"bar": "missed, with an error in a change of 13% (15% among films), against a bar of 10% and 69% for predicting no change", "least_change_taken_as_resolved": "17%"}}}, "density_g_per_cm3": {"mean": 2.629, "standard_error": 0.043, "cells": 6}, "youngs_modulus_gpa": {"mean": 90.91, "standard_error": 4.167, "cells": 6}, "refractive_index": {"mean": 1.57, "standard_error": 0.009, "cells": 4}, "static_dielectric_constant": {"mean": 6.156, "standard_error": 0.138, "cells": 4}, "tauc_gap_ev": {"mean": 6.334, "standard_error": 0.036, "cells": 4}, "mean_coordination": {"mean": 4.189, "standard_error": 0.032, "cells": 6}, "mean_bond_length_angstrom": {"mean": 1.716, "standard_error": 0.002, "cells": 6}, "formation_energy_ev_per_atom": {"mean": -3.044, "standard_error": 0.005, "cells": 6}, "reuss_lower_bound_on_youngs_modulus_gpa": 79.038, "neighbours": {"Al": {"O": {"number": 4.343, "median_distance_angstrom": 1.801}}, "O": {"Al": {"number": 1.268, "median_distance_angstrom": 1.801}, "Si": {"number": 1.132, "median_distance_angstrom": 1.62}}, "Si": {"O": {"number": 4.029, "median_distance_angstrom": 1.62}}}, "spectrum": {"note": "Near and below the gap it includes the defect states that so fast a quench leaves.", "photon_energy_ev": [5.3, 5.8, 6.3, 6.8, 7.3, 7.8, 8.3, 8.8, 9.3], "epsilon_2": [0.0, 0.004, 0.021, 0.055, 0.134, 0.285, 0.456, 0.652, 0.838]}, "notes_on_the_results": {"remarks": ["HSE06's highest filled and lowest empty levels at Γ, which may be a defect's, lie 5.62, 5.81, 5.95, 5.56 eV apart in the cells. It puts the six levels on each side of the gap 1.17 eV further apart, on average, than r²SCAN does.", "Tauc's line is fitted to the cells' mean r²SCAN spectrum of independent electrons, raised by that much, where α is 30,000 to 200,000 cm⁻¹. α first reaches 10,000 cm⁻¹ at 6.75 eV and 100,000 cm⁻¹ at 8.30 eV.", "The cells' own indices are 1.550, 1.575, 1.591, 1.563, and those cells' mean density is 2.678 g/cm³."]}, "run_times": ["melt and quench on the learned potential PET-MAD-S 1.6, 2 runs (99 atoms): 3,460 to 3,721 s each on 4 vCPUs (Intel Xeon).", "r²SCAN+rVV10 relaxation in VASP, 6 runs (96 to 99 atoms): 230 to 810 s each on 16 vCPUs (AMD EPYC, Intel Xeon).", "r²SCAN response to a field in VASP, 4 runs (96 to 99 atoms): 563 to 1,043 s each on 16 vCPUs (AMD EPYC, Intel Xeon).", "r²SCAN+rVV10 force constants in VASP, 4 runs (96 to 99 atoms): 433 to 552 s each on 16 vCPUs (AMD EPYC, Intel Xeon).", "r²SCAN+rVV10 elastic constants in VASP, 6 runs (96 to 99 atoms): 531 to 950 s each on 16 vCPUs (AMD EPYC, Intel Xeon).", "HSE06 levels in VASP, 4 runs (96 to 99 atoms): 93 to 117 s each on 16 vCPUs (AMD EPYC, Intel Xeon).", "r²SCAN optical spectrum in VASP, 4 runs (96 to 99 atoms): 354 to 503 s each on 16 vCPUs (AMD EPYC, Intel Xeon).", "melt and quench on the learned potential PET-MAD-S 1.6 (with VASP's single points, to correct its pressure), 4 runs (96 atoms): 4,427 to 5,344 s each on 4 vCPUs (AMD EPYC, Intel Xeon)."]}